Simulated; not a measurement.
{"reaction": "Ti(NEt2)(OMe)3 → Ti(OMe)3 + NEt2", "what": "Loss of NEt2 from (diethylamido)trimethoxotitanium as a radical, in the gas", "ligands": {"NEt2": "diethylamido", "OMe": "methoxo"}, "about": "Each species is calculated as one uncharged molecule in vacuum, in its lowest form found, whatever its form in a real solid, liquid or vapour. Molecules are chosen to fill series, and some have never been made.", "series": ["Loss of NEt2 from M(NEt2)(OMe)3 as a radical, in the gas", "Loss of X from Ti(OMe)3X as a radical, in the gas", "Loss of NEt2 from Ti(NEt2)Z3 as a radical, in the gas"], "method": {"program": "The DFT code, in Gaussian basis sets, with all electrons and scalar relativity (X2C).", "structures": "Shapes, conformers and spins were searched with the learned potential OrbMol-v2. The lowest few of each spin were then relaxed in PBE0-D3(BJ), which also gave the harmonic vibrations. That used x2c-TZVPPall on C and H, and the energies' basis on other atoms.", "energies": "Single points on those structures, each with a search for lower electronic states, in x2c-TZVPPall (quadruple zeta from K on) with added diffuse functions, and with no counterpoise correction. Open shells are unrestricted, and so is a singlet where that lowers it. Each species has the spin that is lowest in ωB97M-V, which is the main method. ωB97M(2) is a double hybrid. Its second-order term can fail badly for a partly filled d shell, above all in the first row.", "CCSD(T)": "On restricted Hartree–Fock orbitals, in x2c-TZVPPall, plus MP2's change on going to x2c-QZVPPall with added diffuse functions. Hf to Hg instead have cc-pwCVTZ-PP and cc-pwCVQZ-PP, with core potentials. The valence is correlated, with any shells just under it, and the rest is frozen. It isn't extrapolated to a complete basis.", "thermal_terms": "An ideal gas at 1 bar, of rigid rotors with PBE0-D3(BJ)'s unscaled harmonic vibrations. The entropy of modes under about 100 cm⁻¹ is damped by Grimme's formula. Only one conformer counts, so entropies and free energies of floppy molecules are rough. All the methods share these terms, and the spin–orbit shift.", "charges_and_bond_orders": "Intrinsic charges and spin populations come from the DFT code's own form of intrinsic atomic orbitals, and bond orders are Wiberg–Mayer indices in similar orbitals.", "spin_orbit_coupling": "Only degenerate radicals' first-order lowering is counted, from their PBE0 orbitals, or for a free atom from the DFT code's built-in PBE atom."}, "check_against_measurements": "This reaction counts as unchecked, as the check had too few cases like it. On 30 measured transition metals' bond enthalpies (nearly all to F, Cl or methyl, and none of them to Zr or Hf), ωB97M-V is off by a mean of 18 kJ/mol (4.8%), and passes the marks that were set beforehand.", "check_of_the_search": "Of 139 random reactions that were searched again, with 2.5 times the effort and other random starts, 0 of 263 species and 2 of 32 saddles came out over 4 kJ/mol lower. The largest fall in a barrier was 41 kJ/mol (13%). The reaction enthalpies moved by a mean of 0.1 kJ/mol (0.04%). That leaves out 1 whose repeat hadn't ended.", "doubts": ["Some of these results are doubtful; see the notes after them."], "products_less_reactants": {"enthalpy_at_298_K_kJ_per_mol": {"ωB97M-V": 273.5, "PBE0-D3(BJ)": 276.9, "r²SCAN-D4": 290.3, "ωB97M(2)": 295.3, "CCSD(T)": 303.9}, "agreement": "The 5 values agree on its sign. They span 30 kJ/mol, or 11% of ωB97M-V's.", "its_parts_kJ_per_mol": {"ωB97M-V electronic energy": 284.8, "spin–orbit shift": 0.0, "PBE0-D3(BJ) zero-point energy": -12.9, "heating to 298 K": 1.6}, "PBE0-D3(BJ)_entropy_at_298_K_J_per_mol_K": 199, "ωB97M-V_Gibbs_energy_at_1_bar_kJ_per_mol": {"298 K": 214, "500 K": 172, "700 K": 130}, "D3(BJ)_dispersion's_part_of_PBE0's_value_kJ_per_mol": 25.7}, "the_broken_bond_in_PBE0-D3(BJ)": {"ligand": "NEt2", "distances_Å": {"Ti–N": 1.881}, "bond_order": 1.01, "relaxed_force_constant_N_per_m": 331, "ligand's_intrinsic_charge_e": -0.28, "ligand's_Bader_charge_e": -0.47, "electronic_energy_to_part_the_unrelaxed_fragments_kJ_per_mol": 355, "their_relaxation_afterwards_kJ_per_mol": {"the rest": -51, "the ligand": -16}}, "ceilings_on_the_rate": {"method": "A rough ceiling, as no path was searched: the equilibrium constant, times the rate at which the two products would rejoin if every collision of hard spheres 5 Å across did so, and at most kT/h. A barrier to rejoining, a change of spin or the need to line up makes the real rate lower, perhaps by powers of ten. It's the forward rate alone, in the high-pressure limit, so a small molecule at a reactor's pressure can be far slower, and a surface far faster. The rates aren't checked against measurements, and an error of 10 kJ/mol changes one 8-fold at 300 °C. The methods share their entropies, whose error can be tenfold too, and isn't in the spread.", "200 °C": {"log10_of_the_rate_per_s": {"ωB97M-V": -9.9, "PBE0-D3(BJ)": -10.2, "r²SCAN-D4": -11.7, "ωB97M(2)": -12.3, "CCSD(T)": -13.2}, "spread_across_methods_in_powers_of_ten": 3.4, "in_ωB97M-V": {"set_by": "the products' parting", "ΔH_kJ_per_mol": 272, "log10_of_the_prefactor_of_exp(−ΔH/RT)_per_s": 20.2}}, "300 °C": {"log10_of_the_rate_per_s": {"ωB97M-V": -4.6, "PBE0-D3(BJ)": -4.9, "r²SCAN-D4": -6.1, "ωB97M(2)": -6.6, "CCSD(T)": -7.3}, "spread_across_methods_in_powers_of_ten": 2.8, "in_ωB97M-V": {"set_by": "the products' parting", "ΔH_kJ_per_mol": 271, "log10_of_the_prefactor_of_exp(−ΔH/RT)_per_s": 20.1}}, "400 °C": {"log10_of_the_rate_per_s": {"ωB97M-V": -0.9, "PBE0-D3(BJ)": -1.1, "r²SCAN-D4": -2.2, "ωB97M(2)": -2.6, "CCSD(T)": -3.2}, "spread_across_methods_in_powers_of_ten": 2.4, "in_ωB97M-V": {"set_by": "the products' parting", "ΔH_kJ_per_mol": 269, "log10_of_the_prefactor_of_exp(−ΔH/RT)_per_s": 20.0}}}, "species": [{"species": "Ti(NEt2)(OMe)3", "name": "(diethylamido)trimethoxotitanium", "formula": "C7H19NO3Ti", "spin": "singlet", "starts_relaxed": {"by the learned potential": 72, "by DFT, until clearly higher": 2}, "in_PBE0-D3(BJ)": {"bonds_to_the_centre": [{"ligand": "NEt2", "count": 1, "distances_Å": {"Ti–N": 1.881}, "bond_order": 1.01, "relaxed_force_constant_N_per_m": 331, "ligand's_intrinsic_charge_e": -0.28}, {"ligand": "OMe", "count": 1, "distances_Å": {"Ti–O": 1.79}, "bond_order": 0.97, "relaxed_force_constant_N_per_m": 358, "ligand's_intrinsic_charge_e": -0.37}, {"ligand": "OMe", "count": 2, "distances_Å": {"Ti–O": 1.8}, "bond_order": 0.94, "relaxed_force_constant_N_per_m": 326, "ligand's_intrinsic_charge_e": -0.4}], "angles_degrees": {"N–Ti–O": [107, 108, 109], "O–Ti–O": [107, 112, 114]}, "centre's_charge_e": {"intrinsic": 1.45, "Bader": 2.26}, "dipole_moment_D": 0.69, "highest_filled_level_eV": -6.17, "orbital_gap_eV": 5.63, "zero_point_energy_kJ_per_mol": 691.3, "entropy_at_298_K_J_per_mol_K": 606, "strongest_harmonic_infrared_bands_[cm⁻¹,km/mol]": [[1169, 251], [1193, 578], [1204, 341], [1224, 279], [2998, 275]], "atoms_Å": "Ti 0.000 0.000 0.000; C -1.359 -3.598 -0.588; C -0.972 -2.747 0.613; N -1.249 -1.338 0.432; C -2.631 -0.941 0.627; C -3.012 -0.777 2.091; H -2.421 -3.501 -0.822; H -0.791 -3.293 -1.469; H -1.156 -4.654 -0.396; H -1.488 -3.119 1.508; H 0.097 -2.864 0.806; H -3.301 -1.664 0.144; H -2.804 0.009 0.107; H -4.060 -0.488 2.190; H -2.867 -1.706 2.645; H -2.392 -0.007 2.553; C 3.010 -0.563 0.463; O 1.636 -0.662 0.301; H 3.408 -1.504 0.856; H 3.269 0.237 1.164; H 3.502 -0.358 -0.494; C -0.958 2.744 0.898; O -0.388 1.479 0.950; H -1.031 3.106 -0.134; H -1.965 2.731 1.329; H -0.354 3.456 1.470; C -0.888 0.030 -2.902; O -0.236 0.416 -1.738; H -0.171 -0.365 -3.631; H -1.393 0.889 -3.357; H -1.637 -0.745 -2.703"}}, {"species": "Ti(OMe)3", "name": "trimethoxotitanium", "formula": "C3H9O3Ti", "spin": "doublet", "⟨S²⟩_in_ωB97M-V": 0.752, "starts_relaxed": {"by the learned potential": 32, "by DFT, until clearly higher": 1}, "in_PBE0-D3(BJ)": {"bonds_to_the_centre": [{"ligand": "OMe", "count": 3, "distances_Å": {"Ti–O": 1.791}, "bond_order": 0.95, "relaxed_force_constant_N_per_m": 405, "ligand's_intrinsic_charge_e": -0.42}], "angles_degrees": {"O–Ti–O": [120]}, "centre's_charge_e": {"intrinsic": 1.25, "Bader": 1.92}, "centre's_intrinsic_spin_population": 1.07, "dipole_moment_D": 0.03, "highest_filled_level_eV": -5.28, "orbital_gap_eV": 4.35, "zero_point_energy_kJ_per_mol": 325.9, "entropy_at_298_K_J_per_mol_K": 468, "strongest_harmonic_infrared_bands_[cm⁻¹,km/mol]": [[206, 29], [620, 308], [1226, 1595], [3004, 346], [3072, 224]], "atoms_Å": "Ti 0.000 0.000 0.000; C -2.949 -1.004 0.613; O -1.660 -0.564 0.366; H -2.949 -1.786 1.380; H -3.402 -1.415 -0.295; H -3.578 -0.181 0.968; C 1.342 -0.716 -2.787; O 0.753 -0.405 -1.573; H 0.824 -1.552 -3.268; H 2.392 -0.996 -2.649; H 1.306 0.144 -3.464; C 1.593 1.722 2.140; O 0.903 0.973 1.202; H 1.479 2.792 1.937; H 2.661 1.483 2.119; H 1.217 1.525 3.150"}}, {"species": "NEt2", "name": "diethylaminyl radical", "formula": "C4H10N", "smiles": "CC[N]CC", "spin": "doublet", "⟨S²⟩_in_ωB97M-V": 0.754}], "notes_on_the_results": {"doubts": ["ωB97M-V's reaction energy is 30 kJ/mol below CCSD(T)'s 315 (both electronic), so the main value is unsure."]}, "run_times": ["search over shapes, conformers and spins, with the learned potential OrbMol-v2, 3 runs (15 to 31 atoms): 29 to 663 s each on 4 vCPUs (AMD EPYC).", "PBE0-D3(BJ) relaxations and vibrations, in the DFT code (31 atoms): 695 s on 16 vCPUs (AMD EPYC).", "single points in four functionals, with PBE0's charges and bond orders, in the DFT code (31 atoms): 281 s on 16 vCPUs (AMD EPYC).", "PBE0-D3(BJ) relaxations and vibrations, in the DFT code (16 atoms): 177 s on 8 vCPUs (AMD EPYC).", "single points in four functionals, with PBE0's charges and bond orders, in the DFT code (16 atoms): 165 s on 8 vCPUs (AMD EPYC).", "PBE0-D3(BJ) relaxations and vibrations, in the DFT code (15 atoms): 48 s on 4 vCPUs (AMD EPYC).", "single points in four functionals, with PBE0's charges and bond orders, in the DFT code (15 atoms): 64 s on 4 vCPUs (AMD EPYC).", "CCSD(T) in a triple-zeta basis, and MP2 in a quadruple-zeta one, in the DFT code (31 atoms): 69 s on one H200.", "CCSD(T) in a triple-zeta basis, and MP2 in a quadruple-zeta one, in the DFT code, in which at least one calculation stopped for want of memory (16 atoms): 215 s on 16 vCPUs (AMD EPYC).", "CCSD(T) in a triple-zeta basis, and MP2 in a quadruple-zeta one, in the DFT code (16 atoms): 926 s on 32 vCPUs (AMD EPYC).", "CCSD(T) in a triple-zeta basis, and MP2 in a quadruple-zeta one, in the DFT code (15 atoms): 129 s on 16 vCPUs (AMD EPYC).", "PBE0-D3(BJ) single points of the two unrelaxed fragments, in the DFT code (16 atoms): 19 s on 8 vCPUs (AMD EPYC)."]}